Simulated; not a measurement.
{"material": "amorphous Si₆₂Y₃₈ oxide", "family": "silicate glasses and oxynitrides", "design": {"base": "Si", "second": "Y", "second_percent": 38, "third": null, "third_percent": 0, "fourth": null, "fourth_percent": 0, "nitrogen": 0}, "nominal_atomic_percent": {"O": 64.41, "Si": 22.06, "Y": 13.52}, "method": "One cell of this glass, which learned potentials quenched from the melt and DFT then relaxed. One cell's values scatter about the glass's. Springs kept the hot anions from pairing. So fast a quench leaves more disorder than a real glass has, and the composition may really crystallise or unmix. VASP then calculated the cells in r²SCAN+rVV10 at one k-point, without spin. A cell counts as relaxed if no force is over 0.15 eV/Å. A learned potential proposes how the ions follow a strain or a field, and directions in which it slides are pinned. That can leave one cell's modulus a fifth too high. The moduli are Voigt's averages, an upper bound. Neighbours are counted within 1.32 times the cation's usual distance to its three nearest anions, and their means are over the cations. The mean bond length averages each kind of bond's median. The formation energy is from the elements' crystals and molecules, whose runs had their own cutoff and k-meshes, with no correction. The electrons' responses are plain r²SCAN's. The spectrum is of independent electrons on a finer mesh, with the empty bands raised by HSE06's shift. Tauc's line is fitted where α is 30,000 to 200,000 per cm, and no gap is given where it ends well below the cells' lowest transitions. The index is at 633 nm, from ε∞ in a finite field, with that spectrum's dispersion.", "check_against_measurements": {"summary": "Against measurements on dense films and bulk glasses of oxides and oxynitrides, this method's mean error, and its root-mean-square error in a change, were: density 1% low and 5% (45 cases); Young's modulus 18% low and 21% (29 cases); index 1% high and 3% (34 cases); dielectric constant κ 3% low and 37% (76 cases); Tauc gap 13% low and 23% (31 cases, and 1 with no value). Over amorphous materials of all sorts, they were 1% high and 2% for 50 bond lengths, and 1% high and 13% for 53 coordination numbers. No formation energy or thermal conductivity was compared.", "properties": {"density": {"bar": "met", "least_change_taken_as_resolved": "12%"}, "Young's modulus": {"bar": "missed, with an error in a change of 21% (23% among films), against a bar of 11% and 64% for predicting no change", "least_change_taken_as_resolved": "26%"}, "refractive index": {"bar": "missed, with an error in a change of 4.1% among films, against a bar of 3.5% and 19% for predicting no change", "least_change_taken_as_resolved": "7%"}, "dielectric constant κ": {"bar": "missed, with an error in a change of 37% (45% among films), against a bar of 15% and 90% for predicting no change", "least_change_taken_as_resolved": "57%"}, "Tauc gap": {"bar": "missed, with an error in a change of 23%, against a bar of 9% and 39% for predicting no change", "least_change_taken_as_resolved": "26%"}, "mean bond length": {"bar": "missed, with an error in a change of 2.7% among films, against a bar of 2% and 22% for predicting no change", "least_change_taken_as_resolved": "4%"}, "mean coordination number": {"bar": "missed, with an error in a change of 13% (15% among films), against a bar of 10% and 69% for predicting no change", "least_change_taken_as_resolved": "17%"}}}, "atoms_in_the_cell": {"O": 67, "Si": 23, "Y": 14}, "density_g_per_cm3": 3.471, "youngs_modulus_gpa": 80.771, "mean_coordination": 4.946, "mean_bond_length_angstrom": 1.969, "formation_energy_ev_per_atom": -3.301, "static_dielectric_constant": 8.239, "refractive_index": 1.679, "tauc_gap_ev": 6.596, "bulk_modulus_gpa": 67.193, "shear_modulus_gpa": 31.074, "electronic_dielectric_constant": 2.773, "hse06_gap_between_levels_at_gamma_ev": 5.877, "failures": [], "structure_from_the_learned_potential": {"cubic_cell_side_angstrom": 11.275, "positions_angstrom": {"O": [[10.66, 6.795, 1.378], [3.041, 0.726, 3.697], [4.464, 1.497, 9.545], [9.071, 10.938, 6.804], [1.157, 5.402, 2.732], [8.712, 5.982, 5.671], [7.225, 1.724, 1.065], [10.088, 9.998, 4.601], [2.161, 1.143, 0.577], [6.755, 5.689, 1.116], [10.669, 1.463, 9.873], [9.927, 8.267, 6.898], [7.901, 8.668, 9.151], [6.415, 0.993, 3.345], [9.431, 2.041, 3.275], [2.272, 10.929, 8.671], [2.544, 11.199, 6.065], [4.666, 10.098, 4.846], [4.538, 5.842, 2.633], [2.231, 6.253, 7.295], [5.386, 2.281, 6.666], [8.005, 2.193, 5.696], [9.013, 9.88, 0.013], [6.172, 10.865, 10.726], [0.668, 1.812, 3.047], [6.685, 0.103, 5.901], [10.518, 0.356, 1.346], [0.249, 4.616, 5.512], [6.957, 5.875, 3.732], [8.297, 10.546, 2.419], [6.471, 8.767, 6.37], [2.389, 9.379, 3.988], [10.808, 4.105, 9.802], [11.119, 5.792, 8.056], [3.979, 7.396, 5.726], [7.549, 1.484, 8.106], [8.657, 7.918, 3.726], [3.563, 3.689, 8.639], [8.619, 5.648, 8.798], [1.419, 3.048, 7.511], [9.954, 7.532, 10.34], [2.909, 7.643, 1.509], [3.413, 3.381, 0.002], [4.847, 9.186, 1.964], [8.589, 3.117, 10.41], [9.586, 3.662, 7.443], [3.144, 9.973, 11.262], [6.063, 3.652, 2.692], [10.213, 9.884, 8.987], [0.624, 8.893, 11.205], [5.836, 3.556, 10.214], [1.116, 6.223, 10.854], [9.643, 5.436, 3.359], [10.908, 2.129, 5.781], [4.817, 8.147, 10.816], [6.066, 6.424, 9.13], [3.637, 5.861, 10.254], [10.456, 9.171, 2.173], [10.618, 2.879, 0.933], [0.24, 10.604, 7.021], [2.0, 8.722, 6.986], [4.773, 1.569, 1.43], [4.007, 7.906, 8.453], [2.158, 2.756, 5.065], [4.781, 10.677, 7.436], [2.859, 3.003, 2.432], [11.162, 7.435, 3.969]], "Si": [[10.093, 9.817, 7.308], [6.82, 1.592, 6.653], [10.583, 1.809, 2.172], [1.797, 10.319, 7.244], [2.147, 2.083, 3.587], [6.056, 5.281, 2.484], [4.333, 3.111, 9.9], [10.104, 8.726, 3.685], [0.048, 7.39, 11.261], [3.273, 2.123, 1.094], [4.653, 6.953, 9.677], [3.112, 10.646, 4.589], [8.44, 6.372, 4.121], [6.194, 2.127, 2.234], [5.665, 10.128, 6.201], [9.945, 4.8, 8.517], [9.24, 8.947, 9.948], [11.061, 6.179, 2.793], [10.165, 2.812, 10.634], [9.567, 10.297, 1.47], [0.858, 3.184, 6.012], [3.82, 8.733, 0.761], [3.184, 7.533, 7.076]], "Y": [[8.492, 0.291, 4.467], [1.749, 4.986, 9.021], [6.88, 1.575, 10.189], [3.493, 1.777, 7.419], [3.968, 7.91, 3.64], [6.304, 10.77, 1.576], [4.525, 10.261, 9.534], [2.725, 5.5, 1.192], [0.246, 6.773, 6.241], [9.857, 1.497, 7.715], [7.683, 7.348, 7.509], [9.448, 3.706, 5.087], [7.329, 5.095, 10.459], [1.073, 10.909, 10.741]]}}, "structure_relaxed_by_dft": {"cubic_cell_side_angstrom": 11.233, "positions_angstrom": {"O": [[10.597, 6.764, 1.369], [3.031, 0.706, 3.645], [4.458, 1.493, 9.513], [9.024, 10.897, 6.768], [1.125, 5.326, 2.709], [8.667, 5.957, 5.661], [7.237, 1.72, 1.08], [10.099, 9.969, 4.595], [2.143, 1.149, 0.571], [6.715, 5.71, 1.116], [10.638, 1.438, 9.856], [9.904, 8.224, 6.854], [7.868, 8.651, 9.079], [6.383, 0.992, 3.349], [9.384, 2.061, 3.267], [2.27, 10.925, 8.627], [2.541, 11.161, 6.023], [4.65, 10.058, 4.807], [4.493, 5.813, 2.626], [2.239, 6.225, 7.279], [5.357, 2.278, 6.641], [7.963, 2.193, 5.671], [8.991, 9.856, 11.231], [6.153, 10.82, 10.711], [0.67, 1.82, 3.041], [6.661, 0.101, 5.876], [10.46, 0.372, 1.352], [0.256, 4.59, 5.496], [6.902, 5.894, 3.728], [8.259, 10.486, 2.429], [6.461, 8.72, 6.308], [2.36, 9.318, 3.976], [10.783, 4.082, 9.758], [11.086, 5.773, 8.024], [3.982, 7.381, 5.715], [7.524, 1.472, 8.087], [8.639, 7.904, 3.724], [3.57, 3.689, 8.59], [8.584, 5.622, 8.755], [1.39, 3.001, 7.502], [9.895, 7.493, 10.292], [2.86, 7.607, 1.506], [3.398, 3.376, 11.222], [4.797, 9.157, 1.978], [8.567, 3.106, 10.373], [9.558, 3.637, 7.41], [3.114, 9.941, 11.215], [6.049, 3.652, 2.686], [10.187, 9.847, 8.937], [0.615, 8.85, 11.144], [5.831, 3.552, 10.192], [1.096, 6.177, 10.81], [9.578, 5.409, 3.342], [10.861, 2.095, 5.747], [4.796, 8.118, 10.804], [6.051, 6.404, 9.107], [3.622, 5.84, 10.224], [10.438, 9.144, 2.16], [10.601, 2.897, 0.937], [0.237, 10.588, 6.986], [1.996, 8.696, 6.975], [4.776, 1.577, 1.402], [4.002, 7.894, 8.437], [2.17, 2.728, 5.063], [4.757, 10.616, 7.402], [2.868, 3.0, 2.425], [11.129, 7.384, 3.948]], "Si": [[10.056, 9.777, 7.253], [6.789, 1.586, 6.633], [10.542, 1.823, 2.172], [1.793, 10.296, 7.208], [2.153, 2.074, 3.573], [6.017, 5.278, 2.48], [4.332, 3.11, 9.856], [10.097, 8.699, 3.675], [0.036, 7.35, 11.208], [3.268, 2.119, 1.081], [4.639, 6.936, 9.658], [3.096, 10.593, 4.552], [8.394, 6.361, 4.115], [6.189, 2.128, 2.232], [5.646, 10.081, 6.163], [9.915, 4.779, 8.478], [9.202, 8.918, 9.894], [11.003, 6.132, 2.778], [10.141, 2.802, 10.603], [9.526, 10.26, 1.465], [0.851, 3.151, 5.993], [3.776, 8.701, 0.769], [3.183, 7.511, 7.063]], "Y": [[8.477, 0.294, 4.462], [1.747, 4.955, 8.994], [6.872, 1.561, 10.169], [3.462, 1.778, 7.379], [3.948, 7.852, 3.629], [6.261, 10.721, 1.601], [4.511, 10.247, 9.507], [2.702, 5.463, 1.182], [0.264, 6.745, 6.219], [9.839, 1.478, 7.697], [7.635, 7.291, 7.467], [9.396, 3.693, 5.075], [7.32, 5.092, 10.438], [1.056, 10.875, 10.691]]}}, "run_times": ["melt and quench on the learned potential PET-MAD-S 1.6 (with VASP's single points, to correct its pressure), 6 runs (101 to 104 atoms): 5,848 to 7,260 s each on 4 vCPUs (AMD EPYC).", "r²SCAN+rVV10 relaxation in VASP, 6 runs (101 to 104 atoms): 310 to 697 s each on 16 vCPUs (AMD EPYC, Intel Xeon).", "r²SCAN response to a field in VASP, 4 runs (101 to 104 atoms): 785 to 3,146 s each on 16 vCPUs (AMD EPYC, Intel Xeon).", "r²SCAN+rVV10 force constants in VASP, 4 runs (101 to 104 atoms): 428 to 720 s each on 16 vCPUs (AMD EPYC, Intel Xeon).", "r²SCAN+rVV10 elastic constants in VASP, 6 runs (101 to 104 atoms): 620 to 1,858 s each on 16 vCPUs (AMD EPYC, Intel Xeon).", "HSE06 levels in VASP, 4 runs (101 to 104 atoms): 179 to 413 s each on 16 vCPUs (AMD EPYC, Intel Xeon).", "r²SCAN optical spectrum in VASP, 4 runs (101 to 104 atoms): 602 to 915 s each on 16 vCPUs (AMD EPYC, Intel Xeon).", "r²SCAN response to a field in VASP (again, by damped steps, as the Born charges had missed their sum rule) (104 atoms): 1,609 s on 16 vCPUs (Intel Xeon)."]}